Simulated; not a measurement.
{"formula": "AgHgSI", "space_group": "Pmma", "property": "relaxed structure and formation energy", "method": {"name": "r²SCAN+rVV10", "program": "dft", "known_error": "On compounds with a large volume per atom in our tests, it missed measured formation enthalpies by 0.06 eV per atom and volumes by 1.7% on average. Its competing phases and elements may have used any of our builds. Put on one zero, their energies agreed within 0.13 meV per atom in nine of ten, but about one magnetic run in fifty ended in another state."}, "notes": ["A learned potential took the relaxation's first steps, and DFT finished it. No distortion of lower symmetry was looked for, except any that an order of spins or orbitals brings, so the crystal may be unstable against one.", "The values with spin–orbit coupling rest on a further run, with no atom moved. All the others leave it out.", "The hull is built from a list of measured and predicted phases of these elements, in the same method. Most of those were relaxed by a learned potential and then loosely by DFT, which in a few left the potential's cell as it was.", "In our tests the cohesive energies of 22 transition metals missed by 0.4 eV per atom on average, and a compound carries its elements' errors in proportion.", "A label such as Hg1 counts that element's sites, in the structure's order.", "r²SCAN+rVV10 puts Cu's and Ag's filled d levels too high, so such a compound's gap is typically 0.6 to 1.1 eV too narrow, and can close."], "structure": {"cell": {"a": 9.77, "b": 4.659, "c": 10.083}, "sites": [["Ag", "4i", 0.0841, 0, 0.2859], ["Hg", "2b", 0, 0.5, 0], ["Hg", "2f", 0.25, 0.5, 0.7357], ["S", "4j", 0.006, 0.5, 0.7617], ["I", "2e", 0.25, 0, 0.0219], ["I", "2e", 0.25, 0, 0.5149]], "relaxed_in": "r²SCAN+rVV10", "before_relaxation": {"source": "a measured one from the Crystallography Open Database", "space_group": "Pmma", "cell": {"a": 10.158, "b": 4.648, "c": 9.849}, "sites": [["Ag", "4i", 0.0685, 0, 0.2938], ["Hg", "2b", 0, 0.5, 0], ["Hg", "2f", 0.25, 0.5, 0.7413], ["S", "4j", 0.0168, 0.5, 0.7594], ["I", "2e", 0.25, 0, 0.0271], ["I", "2e", 0.25, 0, 0.508]]}}, "values": {"formation_energy_eV_per_atom": -0.265, "energy_above_hull_meV_per_atom": 0, "cohesive_energy_eV_per_atom": 2.37, "band_gap_eV": 1.66, "gap_is_direct": false, "least_direct_gap_eV": 1.76, "density_g_per_cm3": 6.76, "volume_Å3_per_atom": 28.69, "magnetic_order": "none", "formation_energy_with_spin_orbit_eV_per_atom": -0.261, "band_gap_with_spin_orbit_eV": 1.62, "least_direct_gap_with_spin_orbit_eV": 1.68, "dimensions_of_bonding": 3, "is_polar": false, "nearest_neighbours_Å": {"Hg–S": 2.4, "Ag–S": 2.54, "Ag–I": 2.82}, "neighbours": {"Ag": "2 S at 2.54 Å (133° apart), 2 I at 2.82 and 3.12 Å and 1 Ag at 3.24 Å [AgS₂I₂, with angles of 91, 111, 114 and 133°]", "Hg1": "2 S at 2.40 Å (180° apart) and 4 I at 3.38 Å", "Hg2": "2 S at 2.40 Å (167° apart) and 2 I at 3.22 Å [HgS₂I₂, with angles of 93, 94 and 167°; 2 more I at 3.71 Å]", "S": "2 Hg at 2.40 Å and 2 Ag at 2.54 Å", "I1": "2 Ag at 3.12 Å and 4 Hg at 3.38 Å", "I2": "2 Ag at 2.82 Å (70° apart) and 2 Hg at 3.22 Å"}, "shortest_distances_of_other_pairs_Å": {"Hg–Hg": 3.62, "Ag–Hg": 3.8}, "lowest_mixture_of_other_formulas": [{"formula": "Ag2HgSI2", "space_group": "Cmc2_1", "share_of_atoms": 0.75, "formation_energy_eV_per_atom": -0.26, "structure_is_from": "the Materials Project"}, {"formula": "HgS", "space_group": "P3_221", "share_of_atoms": 0.25, "formation_energy_eV_per_atom": -0.242, "structure_is_from": "the Materials Project"}], "energy_above_that_mixture_meV_per_atom": -9}, "measured": ["Measured at an unlisted temperature: a = 10.158 Å, b = 4.648 Å and c = 9.849 Å (Beck et al., Zeitschrift für anorganische und allgemeine Chemie, 2001; COD 1509375). The relaxed volume is 1.3% smaller. In the measured cell, the relaxed fractional coordinates put every atom within 0.18 Å of its measured place.", "Measured on AgHgSI (high-temperature orthorhombic): density 6.67 g/cm³ (directly measured density).", "Measured on AgHgSI (high-temperature orthorhombic): density 6.7 g/cm³ (X-ray density).", "Measured on AgHgSI (low-temperature orthorhombic): density 6.68 g/cm³ (X-ray density).", "Measured: volume 29.06 Å³/atom (diffraction)."], "notes_on_the_results": {"notes": ["Through its 2 S and 2 I, Ag shares edges with 1 Ag and 2 Hg, and corners with 2 Ag (Ag–S–Ag 133°) and 6 Hg. Through its 2 S and 4 I, Hg1 shares edges with 4 Ag and 4 Hg, and corners with 4 Ag and 6 Hg (Hg–S/I–Hg 98 to 173°). Through its 2 S and 2 I, Hg2 shares corners with 8 Ag and 4 Hg (Hg–S/I–Hg 93 to 98°).", "The formation energy is relative to fcc Ag, solid Hg, orthorhombic S₈ and solid I₂.", "Another structure of this formula, one from the Materials Project in space group P2_12_12_1, lies 2 meV per atom above the crystal, which counts as a tie, and has nearly the same volume.", "No moments survive from a start with parallel spins.", "The band gap is indirect, from a point near k = (0.36, 0.12, 0.01) to Γ. At their nearest, the two edges' k-points lie 0.28 Å⁻¹ apart. The least direct gap lies at Γ. Here k is in the reciprocal axes of the conventional cell."]}, "run_times": {"relaxation_and_ground_state": ["r²SCAN+rVV10 single point, 2 runs (16 atoms): 19 s (12 k-points) and 28 s (24 k-points, spin-polarised) on 4 vCPUs (AMD EPYC).", "r²SCAN+rVV10 relaxation, 2 runs (16 atoms): 10 s (84 k-points, 2 steps) and 30 s (24 k-points, 9 steps) on 16 vCPUs (AMD EPYC).", "r²SCAN+rVV10 single point with band energies, 2 runs (16 atoms, 24 k-points): 16 s (bands at 59 k-points) and 17 s (bands at 25 k-points) on 16 vCPUs.", "r²SCAN+rVV10 single point with band energies, 2 runs (16 atoms, 24 k-points, bands at 15 k-points): 28 to 29 s each on 4 vCPUs (AMD EPYC).", "r²SCAN+rVV10+SOC single point with band energies (16 atoms, 12 k-points, bands at 14 k-points): 31 s on 16 vCPUs (AMD EPYC).", "Together these used 35 vCPU-minutes."]}}